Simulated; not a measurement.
{"formula": "ZrNb3C4", "space_group": "R-3m", "property": "surface energy and work function", "of": {"face": "(0 1 -1 8)", "termination": "ZrNb3C4, with ZrNb3C4 at 2.27 Å beneath it as cut"}, "method": {"name": "r²SCAN on a slab", "program": "dft", "known_error": "In our r²SCAN tests, work functions were 0.2 eV too low on average and up to 0.7 (37 faces of 16 crystals), and five elements' mean surface energies within 21% of measurement; compounds' are untested."}, "notes": ["The surface stress is rough: in our test on one face of a metal, it went from 0.8 to 1.9 N/m with the mesh and the thickness.", "The slab is bare and stoichiometric. A learned potential (PET-OMat) chose its cut and starting positions, from which r²SCAN relaxed it. A reconstruction may have been missed, and no other thickness was tried."], "structure": {"cell": {"a": 3.205, "c": 31.448}, "sites": [["Zr", "3a", 0, 0, 0], ["Nb", "3b", 0, 0, 0.5], ["Nb", "6c", 0, 0, 0.2482], ["C", "6c", 0, 0, 0.1259], ["C", "6c", 0, 0, 0.3778]], "relaxed_in": "r²SCAN", "starting_structure": "a calculated one from the Materials Project", "slab": {"atoms": 40, "thickness_A": 11.3, "surface_cell": {"a": 3.2, "b": 12.83, "gamma": 90.0}}}, "values": {"surface_energy_J_per_m2": 1.6, "work_function_eV": 3.48, "tensile_surface_stress_averaged_over_directions_N_per_m": 3.3, "outer_atoms_move_out_from_slab_middle_A": {"C": 0.02, "Nb": -0.16, "Zr": 0.0}}, "ground_state": {"method": "r²SCAN", "program": "dft", "energy_above_hull_meV_per_atom": 9, "magnetic_order": "none"}, "notes_on_the_results": {"notes": ["The cut breaks 24.3 Nb–Nb (3.16 to 3.20 Å), 14.6 Nb–C (2.25 Å), 9.7 Zr–Nb (3.25 Å), 4.9 Zr–C (2.32 Å) and 4.9 Zr–Zr (3.20 Å) bonds per nm², for the two new faces together."]}, "run_times": {"this_property": ["The learned potential PET-OMat, first guess at the structure, which DFT may not use (8 atoms): 12 s on 4 vCPUs (Intel Xeon).", "The learned potential PET-OMat, screening and relaxations of candidate slabs, 3 runs (at most 112 atoms): from 25 s (1 face) to 2.5 min (14 faces) on 16 vCPUs (AMD EPYC), summing to 3.7 min.", "r²SCAN relaxation in a fixed cell (40 atoms, 36 k-points, cell with vacuum, 7 steps): 33 s on 16 vCPUs (Intel Xeon).", "r²SCAN single point (40 atoms, 85 k-points, cell with vacuum): 3 s on one H100 GPU.", "r²SCAN single point (8 atoms, 2,465 k-points): 42 s on 16 vCPUs (Intel Xeon).", "r²SCAN relaxation in a fixed cell, 4 runs (cell with vacuum): from 35 s (32 atoms, 84 k-points, 5 steps) to 99 s (64 atoms, 24 k-points, 7 steps) on 16 vCPUs (AMD EPYC), summing to 3.6 min.", "r²SCAN single point, 7 runs: from 23 s (8 atoms, 2,448 k-points) to 94 s (64 atoms, 54 k-points, cell with vacuum) on 16 vCPUs (AMD EPYC), summing to 5.2 min.", "Together these used 3.7 vCPU-hours and 3 s of an H100.", "These runs were for 5 cuts of its faces together."]}}